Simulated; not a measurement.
{"series": "Asymmetric high-angle grain boundaries in Ni2Si (δ phase)", "what_changes": "the misorientation and the plane, drawn at random from those that fit a small cell, and not from a real film's", "about": "These values are gathered from the members' own records, and the series may have further members that aren't given here. A pair of members is compared in the methods that have both. The methods disagree on it if two put it in opposite orders, each by more than any stated margin, and it's otherwise too close to tell if one is within that margin. Signs are counted likewise. A percentage is null where the mean size is within the margin. Agreement between methods doesn't show that they're right.", "quantities": [{"quantity": "the specific resistance at 300 K, in fΩ m²", "methods_and_checks": ["Plane-wave DFT, of one flat boundary in a small repeat, which r²SCAN relaxed from learned potentials' proposals. A resistance is from the Landauer transmission, and leaves out the perfect crystals' ballistic one. We found no usable measurement of the resistance of a boundary or fault in such a compound. On elemental metals' clean boundaries this method missed its lab check, as in earlier studies, since real polycrystals resisted up to several times as much. These energies haven't been compared with measurements."], "members": [{"member": "asymmetric 29° boundary (3 -1 0)/(-1 1 0)", "note": "Atoms in the middle between the two boundaries lie up to 0.2 Å from the crystal's sites, so the junction is strained where it meets the perfect crystals, and a longer cell may give other values. In r²SCAN another form, within 0.04 J/m² of this one, resists 6% less. In r²SCAN, PBEsol and LAK: a crystal's potential in the slab strays from its bulk's by over 0.15 eV somewhere, so the slab may be too short.", "r²SCAN": 2.28, "PBEsol": 2.24, "LAK": 2.35}, {"member": "asymmetric 42° boundary (1 0 0)/(3 2 0)", "note": "The disturbed atoms spread over 11 Å, which leaves on average only 5 Å of undisturbed crystal between one boundary and the next, so thicker grains may give other values. In r²SCAN another form, within 0.03 J/m² of this one, resists 14% more. In PBEsol: a crystal's potential in the slab strays from its bulk's by over 0.15 eV somewhere, so the slab may be too short.", "r²SCAN": 1.95, "PBEsol": 1.93, "LAK": 1.99}, {"member": "asymmetric 48° boundary (0 -1 0)/(3 -2 0)", "note": "Atoms in the middle between the two boundaries lie up to 0.2 Å from the crystal's sites, so the junction is strained where it meets the perfect crystals, and a longer cell may give other values. In r²SCAN, PBEsol and LAK: a crystal's potential in the slab strays from its bulk's by over 0.15 eV somewhere, so the slab may be too short.", "r²SCAN": 1.68, "PBEsol": 1.65, "LAK": 1.75}, {"member": "asymmetric 71° boundary (0 -1 1)/(2 -3 1)", "r²SCAN": 1.25, "PBEsol": 1.23, "LAK": 1.32}, {"member": "asymmetric 71° boundary (0 0 1)/(-2 0 1)", "note": "In PBEsol: a crystal's potential in the slab strays from its bulk's by over 0.15 eV somewhere, so the slab may be too short.", "r²SCAN": 1.66, "PBEsol": 1.62, "LAK": 1.71}, {"member": "asymmetric 77° boundary (3 -1 0)/(1 1 0)", "note": "Atoms in the middle between the two boundaries lie up to 0.2 Å from the crystal's sites, so the junction is strained where it meets the perfect crystals, and a longer cell may give other values. In r²SCAN, PBEsol and LAK: a crystal's potential in the slab strays from its bulk's by over 0.15 eV somewhere, so the slab may be too short.", "r²SCAN": 1.45, "PBEsol": 1.45, "LAK": 1.48}, {"member": "asymmetric 88° boundary (0 -1 1)/(2 3 -1)", "r²SCAN": 1.73, "PBEsol": 1.68, "LAK": 1.83}, {"member": "asymmetric 90° boundary (1 0 0)/(0 1 0)", "note": "In r²SCAN another form, within 0.02 J/m² of this one, resists 15% more. In r²SCAN, PBEsol and LAK: a crystal's potential in the slab strays from its bulk's by over 0.15 eV somewhere, so the slab may be too short.", "r²SCAN": 2.31, "PBEsol": 2.28, "LAK": 2.4}], "agreement": {"margin": 0.07, "all methods": {"on_each_member's_sign": {"agree": 8, "disagree": 0}, "on_each_pair's_order": {"agree": 24, "disagree": 0, "too_close_to_tell": 4}}, "PBEsol against r²SCAN": {"on_each_member's_sign": {"agree": 8, "disagree": 0}, "on_each_pair's_order": {"agree": 24, "disagree": 0, "too_close_to_tell": 4}, "mean_difference": -0.0287, "mean_absolute_difference_as_percent_of_the_mean_size": 1.6, "mean_absolute_difference_in_changes_between_members_as_percent_of_their_mean_size": 4.1}, "LAK against r²SCAN": {"on_each_member's_sign": {"agree": 8, "disagree": 0}, "on_each_pair's_order": {"agree": 24, "disagree": 0, "too_close_to_tell": 4}, "mean_difference": 0.065, "mean_absolute_difference_as_percent_of_the_mean_size": 3.6, "mean_absolute_difference_in_changes_between_members_as_percent_of_their_mean_size": 6.4}}}, {"quantity": "the energy, in J/m²", "methods_and_checks": ["Plane-wave DFT, of one flat boundary in a small repeat, which r²SCAN relaxed from learned potentials' proposals. A resistance is from the Landauer transmission, and leaves out the perfect crystals' ballistic one. We found no usable measurement of the resistance of a boundary or fault in such a compound. On elemental metals' clean boundaries this method missed its lab check, as in earlier studies, since real polycrystals resisted up to several times as much. These energies haven't been compared with measurements."], "members": [{"member": "asymmetric 29° boundary (3 -1 0)/(-1 1 0)", "note": "Atoms in the middle between the two boundaries lie up to 0.2 Å from the crystal's sites, so the junction is strained where it meets the perfect crystals, and a longer cell may give other values. In r²SCAN another form, within 0.04 J/m² of this one, resists 6% less. In r²SCAN, PBEsol and LAK: a crystal's potential in the slab strays from its bulk's by over 0.15 eV somewhere, so the slab may be too short.", "r²SCAN": 0.98, "PBEsol": 1.02, "RPBE": 0.81}, {"member": "asymmetric 42° boundary (1 0 0)/(3 2 0)", "note": "The disturbed atoms spread over 11 Å, which leaves on average only 5 Å of undisturbed crystal between one boundary and the next, so thicker grains may give other values. In r²SCAN another form, within 0.03 J/m² of this one, resists 14% more. In PBEsol: a crystal's potential in the slab strays from its bulk's by over 0.15 eV somewhere, so the slab may be too short.", "r²SCAN": 1.03, "PBEsol": 1.05, "RPBE": 0.86}, {"member": "asymmetric 48° boundary (0 -1 0)/(3 -2 0)", "note": "Atoms in the middle between the two boundaries lie up to 0.2 Å from the crystal's sites, so the junction is strained where it meets the perfect crystals, and a longer cell may give other values. In r²SCAN, PBEsol and LAK: a crystal's potential in the slab strays from its bulk's by over 0.15 eV somewhere, so the slab may be too short.", "r²SCAN": 0.95, "PBEsol": 0.94, "RPBE": 0.81}, {"member": "asymmetric 71° boundary (0 -1 1)/(2 -3 1)", "r²SCAN": 0.61, "PBEsol": 0.59, "RPBE": 0.52}, {"member": "asymmetric 71° boundary (0 0 1)/(-2 0 1)", "note": "In PBEsol: a crystal's potential in the slab strays from its bulk's by over 0.15 eV somewhere, so the slab may be too short.", "r²SCAN": 0.41, "PBEsol": 0.42, "RPBE": 0.34}, {"member": "asymmetric 77° boundary (3 -1 0)/(1 1 0)", "note": "Atoms in the middle between the two boundaries lie up to 0.2 Å from the crystal's sites, so the junction is strained where it meets the perfect crystals, and a longer cell may give other values. In r²SCAN, PBEsol and LAK: a crystal's potential in the slab strays from its bulk's by over 0.15 eV somewhere, so the slab may be too short.", "r²SCAN": 0.99, "PBEsol": 0.98, "RPBE": 0.83}, {"member": "asymmetric 88° boundary (0 -1 1)/(2 3 -1)", "r²SCAN": 0.63, "PBEsol": 0.62, "RPBE": 0.54}, {"member": "asymmetric 90° boundary (1 0 0)/(0 1 0)", "note": "In r²SCAN another form, within 0.02 J/m² of this one, resists 15% more. In r²SCAN, PBEsol and LAK: a crystal's potential in the slab strays from its bulk's by over 0.15 eV somewhere, so the slab may be too short.", "r²SCAN": 0.98, "PBEsol": 0.98, "RPBE": 0.83}], "agreement": {"margin": 0.03, "all methods": {"on_each_member's_sign": {"agree": 8, "disagree": 0}, "on_each_pair's_order": {"agree": 18, "disagree": 0, "too_close_to_tell": 10}}, "PBEsol against r²SCAN": {"on_each_member's_sign": {"agree": 8, "disagree": 0}, "on_each_pair's_order": {"agree": 21, "disagree": 0, "too_close_to_tell": 7}, "mean_difference": 0.0025, "mean_absolute_difference_as_percent_of_the_mean_size": 1.8, "mean_absolute_difference_in_changes_between_members_as_percent_of_their_mean_size": 8.7}, "RPBE against r²SCAN": {"on_each_member's_sign": {"agree": 8, "disagree": 0}, "on_each_pair's_order": {"agree": 19, "disagree": 0, "too_close_to_tell": 9}, "mean_difference": -0.13, "mean_absolute_difference_as_percent_of_the_mean_size": 15.8, "mean_absolute_difference_in_changes_between_members_as_percent_of_their_mean_size": 18.0}}}]}